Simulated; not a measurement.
{"formula": "CaPdSn4", "space_group": "Cmmm", "property": "electric field gradients and quadrupole couplings", "method": {"name": "r²SCAN", "program": "our DFT code", "known_error": "In our tests on 74 crystals, 83 quadrupole couplings of various elements lay typically 10% from the measured ones, and within 25% four times in five, though small ones can be far off."}, "notes": ["The gradients are for atoms at rest. Vzz is the tensor's principal value of largest size. A coupling is the size of eQVzz/h, for the isotope's tabulated quadrupole moment Q (Stone, IAEA, INDC(NDS)-0833, 2021). A site's number counts its element's sites in the structure's order.", "Spin–orbit coupling is left out, which can move the gradients at and beside Sn. In our tests it moved some heavy elements' by next to nothing, and Bi's in Bi₂Se₃ by over half.", "The gradient at Pd is what is left of large parts that cancel. In our repeats of gradients over 0.3 × 10²¹ V/m² that passed our other checks, our DFT code's and VASP's sizes differed by over a quarter at 3 of 36 sites of Pd and 12 of 55 of Pt.", "The remaining notes are on the crystal's structure and ground state.", "r²SCAN puts grey tin, the reference for Sn, about 0.1 eV per atom too far below white tin, the metal (against the real difference in Mehl et al., arXiv:2010.07168). So a metal's formation energy can be about 0.1 eV too high for each Sn atom, as our fit to measured intermetallics also finds, with a wide scatter. That changes its energy above the hull only where elemental Sn is a competing phase."], "caution": "Some of these results are doubtful; see the notes after them.", "values": {"sites": {"Ca": {"Vzz_1e21_V_per_m2": -0.36, "asymmetry": 0.63, "Vzz_axis": "along a", "isotope": "43Ca", "quadrupole_coupling_size_MHz": 0.356, "highest_NQR_line_MHz": 0.073}, "Pd": {"Vzz_1e21_V_per_m2": 2.58, "asymmetry": 0.01, "isotope": "105Pd", "quadrupole_coupling_size_MHz": 41.2, "highest_NQR_line_MHz": 12.4}, "Sn1": {"Vzz_1e21_V_per_m2": 10.6, "asymmetry": 0.13}, "Sn2": {"Vzz_1e21_V_per_m2": 12.7, "asymmetry": 0.45}, "Sn3": {"Vzz_1e21_V_per_m2": 2.61, "asymmetry": 0.63}, "Sn4": {"Vzz_1e21_V_per_m2": -12.9, "asymmetry": 0.89}, "Sn5": {"Vzz_1e21_V_per_m2": -3.33, "asymmetry": 0.88}}}, "structure": {"cell": {"a": 4.49, "b": 30.028, "c": 4.57}, "sites": [["Ca", "4i", 0, 0.307, 0], ["Pd", "4j", 0, 0.0541, 0.5], ["Sn", "2a", 0, 0, 0], ["Sn", "2c", 0.5, 0, 0.5], ["Sn", "4i", 0, 0.1089, 0], ["Sn", "4j", 0, 0.2189, 0.5], ["Sn", "4j", 0, 0.39, 0.5]], "relaxed_in": "r²SCAN", "starting_structure": "a calculated one from the Alexandria database"}, "ground_state": {"method": "r²SCAN", "program": "our DFT code", "energy_above_hull_meV_per_atom": 98, "magnetic_order": "none"}, "notes_on_the_results": {"notes": ["At Pd, Sn1, Sn2, Sn3, Sn4 and Sn5, a coarser mesh of k-points may change the gradient by up to a quarter, or by 0.04 × 10²¹ V/m² where it is small.", "Where the asymmetry is near 1, Vzz's sign and axis say little."]}, "run_times": {"this_property": ["Our DFT code, r²SCAN single point with electric field gradients, 2 runs (12 atoms): 20 s (432 k-points) and 32 s (630 k-points) on 16 vCPUs (Intel Xeon)."]}}